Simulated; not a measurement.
{"material": "ZrNi₂Si₂ on SiGe(001)", "family": "metallic compounds on silicon and germanium", "design": {"semiconductor": "SiGe", "face": "(001)", "contact": "ZrNi2Si2"}, "name": "ZrNi₂Si₂ on SiGe(001)", "semiconductor": "SiGe", "semiconductor_face": "(001)", "contact": "ZrNi2Si2", "contact_structure": "relaxed from COD 1530965", "contact_space_group": "I4/mmm", "spin": "none, so any magnetic order is left out", "terminating_element": null, "segregated_element": null, "method": "Periodic cells of alternating semiconductor and contact, each with two interfaces and its own orientation of the contact, which takes the strain. The learned potential PET-MAD chose each cell's endings and arrangement. Our DFT code then relaxed all but the semiconductor's middle in r²SCAN (PAW, 480 eV). A barrier joins r²SCAN's Fermi level to the bulk's HSE06 band edges through the electrostatic potential in that middle, with spin–orbit coupling in the valence edge. It and the interface energy are means of the cell's two interfaces. The interface energy is against the bulk semiconductor and the strained contact, whose strain energy is the learned potential's, at the chemical potentials given, which are in the middle of any range that is left free, and against the pure element for any added atoms. That with no reservoir has each cell at the potentials that favour it least, of those that the two crystals allow. A relaxation has settled once its forces are under 0.12 eV/Å and the next step promises under 0.03 eV, or once they are under 0.35 eV/Å and two steps have gained under 0.03 eV.", "check_against_measurements": {"summary": "This method failed its comparison with measurements on such contacts. Against published barriers of 12 compound contacts on Si and Ge, half of them sputtered nitrides and most with one reading, it was 0.30 eV off (root mean square). The difference between two contacts was 0.36 eV off, which is worse than the 0.26 eV of predicting none, and had the right sign in only 7 of 18 pairs that differ by 0.2 eV or more. Three of the nitrides, including the worst miss, had an amorphous layer at the interface, which the calculation lacks, but it fails without them too. SiGe and interface energies are unchecked. So these values are this method's, and aren't known to be a real contact's.", "properties": {}}, "notes": ["every interface is clean and at 0 K; the search lets the outer 3 to 4 Å of each crystal mix, which for a reactive metal can take up most or all of the contact, as that may be only 11 Å thick", "the search is short and can miss the lowest arrangement, and the barriers have no image lowering or band bending", "the k-mesh is shifted to leave out the zone's centre, so states at a band's very edge aren't sampled; a negative barrier means that the Fermi level lies in the band, and its size is rough", "VASP supplied the band edges' small steps from the k-mesh to the true extrema, and the spin–orbit shift", "SiGe is an ordered crystal, which stands for the alloy with equal parts"], "electron_barrier_eV": 0.69, "hole_barrier_eV": 0.35, "hse06_band_gap_eV": 1.03, "interface_energy_J_per_m2": 1.24, "interface_energy_with_no_reservoir_J_per_m2": 1.84, "values_are": "means over the cells", "cells_without_a_result": 0, "barrier_standard_error_eV": 0.08, "barrier_standard_error_is": "from the 0.14 eV by which such a contact's cells usually scatter", "chemical_potentials_against_the_elements_eV": {"Si": 0.01, "Ge": 0.01, "Zr": -2.14, "Ni": -1.06}, "cells": [{"contact_face": "(112)", "contact_strains_percent": [4.5, 0.8], "area_angstrom2": 61.5, "formula": "Ge32Ni24Si60Zr12", "electron_barrier_eV": 0.74, "hole_barrier_eV": 0.29, "interface_energy_J_per_m2": 1.18, "k_mesh": [4, 4, 1], "largest_force_eV_per_angstrom": 0.033, "relaxation_settled": true, "thickest_mixed_layer_angstrom": 0.0, "contact_atoms": 60, "contact_atoms_over_3.6_angstrom_from_the_semiconductors": 44, "structure_from_the_learned_potential": {"lattice_angstrom": [[7.841, 0.0, 0.0], [0.0, 7.841, 0.0], [-0.849, 3.055, 37.514]], "species": ["Ni", "Ni", "Ni", "Ni", "Zr", "Zr", "Si", "Si", "Si", "Si", "Ni", "Ni", "Zr", "Zr", "Ni", "Ni", "Si", "Si", "Si", "Si", "Si", "Si", "Ge", "Ge", "Ge", "Ge", "Si", "Si", "Si", "Si", "Ge", "Ge", "Ge", "Ge", "Si", "Si", "Si", "Si", "Ge", "Ge", "Ge", "Ge", "Si", "Si", "Si", "Si", "Ge", "Ge", "Ge", "Ge", "Si", "Si", "Si", "Si", "Ge", "Ge", "Ge", "Ge", "Si", "Si", "Si", "Si", "Ge", "Ge", "Ge", "Ge", "Si", "Si", "Si", "Si", "Ge", "Ge", "Ge", "Ge", "Si", "Si", "Si", "Si", "Ge", "Ge", "Ge", "Ge", "Si", "Si", "Si", "Si", "Si", "Si", "Ni", "Ni", "Zr", "Zr", "Ni", "Ni", "Si", "Si", "Si", "Si", "Zr", "Zr", "Ni", "Ni", "Ni", "Ni", "Si", "Si", "Si", "Si", "Zr", "Zr", "Ni", "Ni", "Ni", "Ni", "Si", "Si", "Si", "Si", "Zr", "Zr", "Ni", "Ni", "Ni", "Ni", "Si", "Si", "Si", "Si"], "cartesian_positions_angstrom": [[0.434, 7.538, -16.025], [4.355, 3.617, -16.025], [2.38, 5.553, -16.002], [6.3, 1.632, -16.002], [7.279, 4.586, -16.063], [3.358, 0.666, -16.063], [6.027, 7.285, -15.511], [2.107, 3.364, -15.511], [1.705, 6.814, -14.23], [5.626, 2.894, -14.23], [7.34, 6.67, -13.834], [3.42, 2.748, -13.834], [4.366, 5.64, -13.805], [0.445, 1.72, -13.805], [5.418, 0.654, -13.657], [1.498, 4.574, -13.656], [7.008, 4.521, -13.292], [3.087, 0.6, -13.292], [6.995, 7.788, -11.912], [3.075, 3.867, -11.912], [4.57, 0.071, -11.537], [0.65, 3.991, -11.537], [3.937, 5.808, -10.521], [0.017, 1.888, -10.521], [7.792, 5.978, -10.355], [3.871, 2.058, -10.355], [1.977, 5.974, -9.065], [5.897, 2.054, -9.065], [1.919, 1.869, -9.011], [5.84, 5.79, -9.011], [1.946, 3.931, -7.712], [5.867, 0.01, -7.712], [1.98, 7.83, -7.562], [5.9, 3.909, -7.563], [3.889, 3.915, -6.256], [3.959, 0.007, -6.236], [0.038, 3.928, -6.236], [-0.032, -0.006, -6.256], [3.921, 5.881, -4.852], [3.921, 1.96, -4.852], [0.0, 5.881, -4.852], [0.0, 1.96, -4.852], [5.881, 1.96, -3.465], [5.881, 5.881, -3.465], [1.96, 1.96, -3.465], [1.96, 5.881, -3.465], [5.881, 3.921, -2.079], [5.881, 0.0, -2.079], [1.96, 3.921, -2.079], [1.96, 0.0, -2.079], [0.0, 0.0, -0.693], [0.0, 3.921, -0.693], [3.921, 0.0, -0.693], [3.921, 3.921, -0.693], [0.0, 1.96, 0.693], [0.0, 5.881, 0.693], [3.921, 1.96, 0.693], [3.921, 5.881, 0.693], [1.96, 5.881, 2.079], [1.96, 1.96, 2.079], [5.881, 5.881, 2.079], [5.881, 1.96, 2.079], [1.96, 0.0, 3.465], [1.96, 3.921, 3.465], [5.881, 0.0, 3.465], [5.881, 3.921, 3.465], [3.921, 3.921, 4.852], [3.921, 0.0, 4.852], [7.841, 3.921, 4.852], [7.841, 0.0, 4.852], [3.914, 5.894, 6.295], [3.939, 1.948, 6.196], [7.859, 5.868, 6.195], [7.835, 1.973, 6.294], [5.964, 5.924, 7.619], [2.043, 2.003, 7.619], [1.887, 5.866, 7.673], [5.808, 1.945, 7.674], [5.785, 3.971, 8.962], [1.865, 0.05, 8.962], [2.036, 3.904, 9.132], [5.957, 7.825, 9.132], [7.771, 3.277, 10.145], [3.85, 7.197, 10.145], [0.057, 0.85, 10.524], [3.978, 4.771, 10.524], [7.253, 4.757, 11.902], [3.332, 0.837, 11.902], [3.275, 6.348, 12.267], [7.196, 2.428, 12.267], [2.216, 3.473, 12.416], [6.137, 7.394, 12.416], [5.104, 4.424, 12.444], [1.183, 0.504, 12.444], [1.036, 6.137, 12.845], [4.957, 2.216, 12.845], [4.488, 5.736, 14.122], [0.567, 1.816, 14.122], [7.185, 4.484, 14.672], [3.265, 0.564, 14.672], [2.301, 5.463, 14.614], [6.222, 1.542, 14.614], [0.316, 7.411, 14.639], [4.237, 3.49, 14.639], [5.964, 7.188, 15.21], [2.043, 3.268, 15.21], [1.634, 6.754, 16.364], [5.555, 2.833, 16.364], [4.327, 5.532, 16.924], [0.406, 1.611, 16.924], [1.375, 4.567, 16.933], [5.295, 0.647, 16.933], [7.282, 6.506, 16.923], [3.362, 2.585, 16.923], [3.096, 0.382, 17.475], [7.016, 4.302, 17.475], [6.609, 7.815, 18.65], [2.688, 3.894, 18.65], [1.46, 6.583, 19.199], [5.38, 2.662, 19.199], [6.346, 5.616, 19.193], [2.425, 1.695, 19.193], [4.406, 7.548, 19.202], [0.485, 3.628, 19.202], [0.238, 1.434, 19.761], [4.158, 5.355, 19.761], [3.725, 1.024, 20.917], [7.646, 4.944, 20.917]]}, "structure_relaxed_in_r2scan": {"lattice_angstrom": [[7.841, 0.0, 0.0], [0.0, 7.841, 0.0], [-0.893, 3.021, 37.523]], "species": ["Ni", "Ni", "Ni", "Ni", "Zr", "Zr", "Si", "Si", "Si", "Si", "Ni", "Ni", "Zr", "Zr", "Ni", "Ni", "Si", "Si", "Si", "Si", "Si", "Si", "Ge", "Ge", "Ge", "Ge", "Si", "Si", "Si", "Si", "Ge", "Ge", "Ge", "Ge", "Si", "Si", "Si", "Si", "Ge", "Ge", "Ge", "Ge", "Si", "Si", "Si", "Si", "Ge", "Ge", "Ge", "Ge", "Si", "Si", "Si", "Si", "Ge", "Ge", "Ge", "Ge", "Si", "Si", "Si", "Si", "Ge", "Ge", "Ge", "Ge", "Si", "Si", "Si", "Si", "Ge", "Ge", "Ge", "Ge", "Si", "Si", "Si", "Si", "Ge", "Ge", "Ge", "Ge", "Si", "Si", "Si", "Si", "Si", "Si", "Ni", "Ni", "Zr", "Zr", "Ni", "Ni", "Si", "Si", "Si", "Si", "Zr", "Zr", "Ni", "Ni", "Ni", "Ni", "Si", "Si", "Si", "Si", "Zr", "Zr", "Ni", "Ni", "Ni", "Ni", "Si", "Si", "Si", "Si", "Zr", "Zr", "Ni", "Ni", "Ni", "Ni", "Si", "Si", "Si", "Si"], "cartesian_positions_angstrom": [[0.446, 7.55, -16.025], [4.367, 3.63, -16.025], [2.407, 5.549, -16.012], [6.327, 1.628, -16.012], [7.306, 4.602, -16.058], [3.385, 0.681, -16.058], [6.047, 7.287, -15.498], [2.126, 3.366, -15.498], [1.714, 6.81, -14.228], [5.634, 2.89, -14.228], [7.352, 6.664, -13.816], [3.432, 2.744, -13.816], [4.367, 5.636, -13.806], [0.446, 1.715, -13.806], [5.426, 0.65, -13.649], [1.505, 4.571, -13.649], [7.028, 4.501, -13.303], [3.107, 0.58, -13.303], [6.986, 7.791, -11.896], [3.066, 3.87, -11.896], [4.566, 0.046, -11.526], [0.646, 3.967, -11.526], [3.929, 5.779, -10.51], [0.008, 1.858, -10.51], [7.776, 5.975, -10.367], [3.856, 2.054, -10.367], [1.965, 5.978, -9.067], [5.886, 2.058, -9.067], [1.913, 1.861, -9.007], [5.834, 5.782, -9.007], [1.935, 3.931, -7.726], [5.855, 0.01, -7.726], [1.976, 7.826, -7.561], [5.896, 3.906, -7.561], [3.883, 3.913, -6.261], [3.954, 0.008, -6.236], [0.034, 3.928, -6.237], [-0.037, -0.008, -6.261], [3.921, 5.881, -4.852], [3.921, 1.96, -4.852], [0.0, 5.881, -4.852], [0.0, 1.96, -4.852], [5.881, 1.96, -3.465], [5.881, 5.881, -3.465], [1.96, 1.96, -3.465], [1.96, 5.881, -3.465], [5.881, 3.921, -2.079], [5.881, 0.0, -2.079], [1.96, 3.921, -2.079], [1.96, 0.0, -2.079], [0.0, 0.0, -0.693], [0.0, 3.921, -0.693], [3.921, 0.0, -0.693], [3.921, 3.921, -0.693], [0.0, 1.96, 0.693], [0.0, 5.881, 0.693], [3.921, 1.96, 0.693], [3.921, 5.881, 0.693], [1.96, 5.881, 2.079], [1.96, 1.96, 2.079], [5.881, 5.881, 2.079], [5.881, 1.96, 2.079], [1.96, 0.0, 3.465], [1.96, 3.921, 3.465], [5.881, 0.0, 3.465], [5.881, 3.921, 3.465], [3.921, 3.921, 4.852], [3.921, 0.0, 4.852], [7.841, 3.921, 4.852], [7.841, 0.0, 4.852], [3.913, 5.901, 6.304], [3.938, 1.95, 6.193], [7.859, 5.87, 6.193], [7.834, 1.98, 6.304], [5.969, 5.932, 7.613], [2.048, 2.012, 7.613], [1.882, 5.883, 7.674], [5.802, 1.962, 7.674], [5.793, 3.991, 8.975], [1.872, 0.07, 8.975], [2.066, 3.918, 9.117], [5.987, 7.839, 9.117], [7.8, 3.284, 10.135], [3.88, 7.204, 10.135], [0.058, 0.862, 10.505], [3.979, 4.782, 10.505], [7.274, 4.746, 11.91], [3.353, 0.826, 11.91], [3.284, 6.348, 12.258], [7.204, 2.427, 12.258], [2.219, 3.484, 12.413], [6.14, 7.405, 12.413], [5.11, 4.422, 12.423], [1.19, 0.502, 12.423], [1.044, 6.139, 12.835], [4.965, 2.219, 12.835], [4.493, 5.729, 14.106], [0.572, 1.809, 14.106], [7.179, 4.471, 14.666], [3.259, 0.551, 14.666], [2.31, 5.449, 14.618], [6.23, 1.529, 14.618], [0.311, 7.409, 14.633], [4.231, 3.488, 14.633], [5.958, 7.18, 15.214], [2.038, 3.26, 15.214], [1.628, 6.748, 16.359], [5.549, 2.827, 16.359], [4.321, 5.515, 16.931], [0.4, 1.594, 16.931], [1.354, 4.563, 16.934], [5.275, 0.643, 16.934], [7.281, 6.504, 16.921], [3.361, 2.583, 16.921], [3.081, 0.381, 17.481], [7.002, 4.302, 17.481], [6.587, 7.807, 18.648], [2.666, 3.887, 18.648], [1.452, 6.566, 19.2], [5.373, 2.646, 19.2], [6.326, 5.614, 19.196], [2.405, 1.693, 19.196], [4.385, 7.526, 19.208], [0.464, 3.606, 19.208], [0.22, 1.418, 19.771], [4.141, 5.338, 19.771], [3.704, 1.003, 20.916], [7.625, 4.924, 20.916]]}}, {"contact_face": "(110)", "contact_strains_percent": [2.3, -2.1], "area_angstrom2": 76.9, "formula": "Ge45Ni30Si77Zr18", "electron_barrier_eV": 0.71, "hole_barrier_eV": 0.32, "interface_energy_J_per_m2": 1.38, "rough_electron_barriers_at_the_semiconductors_upper_and_lower_faces_from_the_field_in_its_middle_eV": [0.78, 0.64], "k_mesh": [6, 2, 1], "largest_force_eV_per_angstrom": 0.071, "relaxation_settled": true, "thickest_mixed_layer_angstrom": 0.0, "contact_atoms": 84, "contact_atoms_over_3.6_angstrom_from_the_semiconductors": 64, "structure_from_the_learned_potential": {"lattice_angstrom": [[3.921, 3.921, 0.0], [-11.762, 7.841, 0.0], [-6.483, 1.677, 39.889]], "species": ["Si", "Si", "Zr", "Si", "Si", "Si", "Si", "Zr", "Zr", "Ni", "Ni", "Ni", "Ni", "Ni", "Ni", "Zr", "Zr", "Si", "Si", "Zr", "Si", "Si", "Si", "Si", "Ge", "Ge", "Ge", "Ge", "Ge", "Si", "Si", "Si", "Si", "Si", "Ge", "Ge", "Ge", "Ge", "Ge", "Si", "Si", "Si", "Si", "Si", "Ge", "Ge", "Ge", "Ge", "Ge", "Si", "Si", "Si", "Si", "Si", "Ge", "Ge", "Ge", "Ge", "Ge", "Si", "Si", "Si", "Si", "Si", "Ge", "Ge", "Ge", "Ge", "Ge", "Si", "Si", "Si", "Si", "Si", "Ge", "Ge", "Ge", "Ge", "Ge", "Si", "Si", "Si", "Si", "Si", "Ge", "Ge", "Ge", "Ge", "Ge", "Si", "Si", "Si", "Si", "Si", "Ge", "Ge", "Ge", "Ge", "Ge", "Si", "Si", "Si", "Si", "Si", "Ge", "Ge", "Ge", "Ge", "Ge", "Si", "Si", "Si", "Si", "Si", "Si", "Si", "Zr", "Zr", "Zr", "Ni", "Ni", "Ni", "Ni", "Ni", "Ni", "Zr", "Si", "Zr", "Si", "Si", "Si", "Zr", "Si", "Si", "Ni", "Ni", "Ni", "Ni", "Ni", "Ni", "Zr", "Zr", "Zr", "Si", "Si", "Si", "Si", "Si", "Si", "Ni", "Ni", "Ni", "Ni", "Ni", "Ni", "Zr", "Zr", "Zr", "Si", "Si", "Si", "Si", "Si", "Si", "Ni", "Ni", "Ni", "Ni", "Ni", "Ni"], "cartesian_positions_angstrom": [[-8.149, 10.725, -15.207], [0.548, 4.798, -15.187], [0.109, 1.883, -15.23], [-9.83, 7.462, -15.204], [-1.694, 4.128, -15.165], [-6.879, 5.492, -15.137], [-4.636, 6.092, -15.129], [-6.378, 8.43, -15.179], [-1.22, 7.077, -15.153], [-3.811, 7.762, -13.875], [-8.902, 9.066, -13.86], [2.072, 3.817, -13.827], [-2.582, 2.503, -13.797], [-8.308, 6.587, -13.765], [-3.21, 5.011, -13.731], [-7.026, 11.134, -12.711], [-0.542, 4.376, -12.662], [1.265, 2.142, -12.631], [-1.026, 1.499, -12.54], [-5.775, 5.797, -12.505], [-5.145, 8.828, -12.463], [-2.498, 6.704, -12.433], [-4.076, 3.422, -12.304], [-7.472, 8.163, -12.296], [-7.813, 9.786, -10.458], [-0.055, 2.536, -10.445], [-0.006, 5.788, -10.352], [-3.805, 6.556, -10.292], [-3.997, 9.052, -10.28], [-5.869, 5.864, -9.132], [1.956, 1.963, -9.134], [-1.958, 2.002, -9.025], [-5.923, 9.73, -8.998], [-1.928, 5.929, -8.941], [-9.823, 7.84, -7.689], [1.995, 3.908, -7.676], [-5.942, 7.794, -7.623], [-5.82, 3.964, -7.606], [-1.966, 3.938, -7.601], [0.005, -0.004, -6.255], [-3.927, 7.841, -6.269], [-7.885, 7.837, -6.244], [0.027, 3.924, -6.259], [-3.903, 3.93, -6.207], [0.0, 1.96, -4.852], [-7.841, 5.881, -4.852], [-7.841, 9.802, -4.852], [0.0, 5.881, -4.852], [-3.921, 5.881, -4.852], [-5.881, 9.802, -3.465], [-1.96, 5.881, -3.465], [-5.881, 5.881, -3.465], [1.96, 1.96, -3.465], [-1.96, 1.96, -3.465], [-9.802, 7.841, -2.079], [-5.881, 3.921, -2.079], [-5.881, 7.841, -2.079], [1.96, 3.921, -2.079], [-1.96, 3.921, -2.079], [-3.921, 7.841, -0.693], [0.0, 3.921, -0.693], [-3.921, 3.921, -0.693], [-7.841, 7.841, -0.693], [0.0, 0.0, -0.693], [-7.841, 5.881, 0.693], [0.0, 5.881, 0.693], [-3.921, 5.881, 0.693], [-7.841, 9.802, 0.693], [0.0, 1.96, 0.693], [-1.96, 5.881, 2.079], [1.96, 1.96, 2.079], [-1.96, 1.96, 2.079], [-5.881, 5.881, 2.079], [-5.881, 9.802, 2.079], [-5.881, 3.921, 3.465], [1.96, 3.921, 3.465], [-1.96, 3.921, 3.465], [-5.881, 7.841, 3.465], [-9.802, 7.841, 3.465], [0.0, 3.921, 4.852], [-7.841, 7.841, 4.852], [0.0, 0.0, 4.852], [-3.921, 3.921, 4.852], [-3.921, 7.841, 4.852], [-0.006, 5.89, 6.27], [-7.808, 9.798, 6.224], [-0.035, 1.971, 6.223], [-3.918, 5.876, 6.247], [-7.837, 5.863, 6.248], [-9.804, 9.801, 7.528], [-5.876, 5.8, 7.642], [-5.864, 9.769, 7.659], [-1.964, 2.015, 7.68], [-1.978, 5.91, 7.676], [1.974, 3.876, 8.927], [-9.779, 7.898, 8.944], [-5.868, 7.738, 9.006], [-2.002, 4.004, 9.116], [-1.966, 7.822, 9.16], [-7.827, 11.729, 10.303], [0.069, 4.011, 10.356], [-7.842, 7.841, 10.372], [-3.988, 7.788, 10.524], [-3.935, 3.931, 10.646], [-0.252, 1.991, 11.549], [-8.581, 5.904, 11.629], [-7.232, 9.821, 11.681], [0.561, 5.833, 11.902], [-4.116, 5.908, 12.119], [-10.076, 9.376, 12.869], [-5.789, 6.449, 13.919], [-0.591, 5.272, 13.968], [-8.093, 5.823, 13.972], [-2.86, 4.626, 14.037], [-11.068, 7.628, 14.115], [2.266, 3.393, 14.15], [-1.232, 2.226, 14.155], [-2.43, 7.454, 14.244], [-7.667, 8.766, 14.243], [-5.032, 8.089, 15.291], [1.451, 1.581, 15.343], [-3.737, 2.996, 15.364], [-9.536, 6.741, 15.449], [-4.404, 5.517, 15.462], [0.73, 4.284, 15.467], [-6.992, 6.16, 16.774], [-0.03, 2.58, 16.743], [-1.789, 4.891, 16.793], [-8.794, 8.448, 16.756], [-2.27, 1.955, 16.766], [-3.566, 7.161, 16.766], [3.442, 3.548, 16.793], [-6.538, 9.065, 16.761], [-5.252, 3.885, 16.781], [-4.399, 5.524, 18.09], [-9.632, 6.805, 18.062], [0.827, 4.214, 18.069], [-5.05, 8.119, 18.11], [1.474, 1.596, 18.082], [-3.75, 2.92, 18.117], [-7.676, 8.776, 19.408], [-1.127, 2.253, 19.404], [-2.444, 7.48, 19.413], [-5.917, 6.497, 19.425], [-11.132, 7.803, 19.409], [-0.674, 5.195, 19.417], [-8.127, 5.838, 19.417], [2.331, 3.22, 19.411], [-2.887, 4.543, 19.426], [-5.067, 8.132, 20.735], [1.483, 1.589, 20.73], [-3.737, 2.905, 20.73], [-9.638, 6.813, 20.752], [0.84, 4.213, 20.746], [-4.402, 5.52, 20.753], [3.442, 3.553, 22.078], [-1.771, 4.874, 22.056], [-7.033, 6.16, 22.067], [-6.582, 9.102, 22.072], [-0.009, 2.579, 22.064], [-5.258, 3.883, 22.053], [-8.793, 8.443, 22.076], [-2.221, 1.924, 22.06], [-3.555, 7.151, 22.06], [-9.648, 6.809, 23.386], [0.853, 4.211, 23.37], [-4.41, 5.516, 23.371], [1.479, 1.59, 23.436], [-3.721, 2.926, 23.384], [-5.081, 8.108, 23.41]]}, "structure_relaxed_in_r2scan": {"lattice_angstrom": [[3.921, 3.921, 0.0], [-11.762, 7.841, 0.0], [-6.462, 1.681, 39.887]], "species": ["Si", "Si", "Zr", "Si", "Si", "Si", "Si", "Zr", "Zr", "Ni", "Ni", "Ni", "Ni", "Ni", "Ni", "Zr", "Zr", "Si", "Si", "Zr", "Si", "Si", "Si", "Si", "Ge", "Ge", "Ge", "Ge", "Ge", "Si", "Si", "Si", "Si", "Si", "Ge", "Ge", "Ge", "Ge", "Ge", "Si", "Si", "Si", "Si", "Si", "Ge", "Ge", "Ge", "Ge", "Ge", "Si", "Si", "Si", "Si", "Si", "Ge", "Ge", "Ge", "Ge", "Ge", "Si", "Si", "Si", "Si", "Si", "Ge", "Ge", "Ge", "Ge", "Ge", "Si", "Si", "Si", "Si", "Si", "Ge", "Ge", "Ge", "Ge", "Ge", "Si", "Si", "Si", "Si", "Si", "Ge", "Ge", "Ge", "Ge", "Ge", "Si", "Si", "Si", "Si", "Si", "Ge", "Ge", "Ge", "Ge", "Ge", "Si", "Si", "Si", "Si", "Si", "Ge", "Ge", "Ge", "Ge", "Ge", "Si", "Si", "Si", "Si", "Si", "Si", "Si", "Zr", "Zr", "Zr", "Ni", "Ni", "Ni", "Ni", "Ni", "Ni", "Zr", "Si", "Zr", "Si", "Si", "Si", "Zr", "Si", "Si", "Ni", "Ni", "Ni", "Ni", "Ni", "Ni", "Zr", "Zr", "Zr", "Si", "Si", "Si", "Si", "Si", "Si", "Ni", "Ni", "Ni", "Ni", "Ni", "Ni", "Zr", "Zr", "Zr", "Si", "Si", "Si", "Si", "Si", "Si", "Ni", "Ni", "Ni", "Ni", "Ni", "Ni"], "cartesian_positions_angstrom": [[-8.177, 10.729, -15.201], [0.533, 4.788, -15.177], [0.082, 1.885, -15.185], [-9.848, 7.476, -15.186], [-1.723, 4.119, -15.159], [-6.894, 5.513, -15.149], [-4.642, 6.092, -15.132], [-6.388, 8.459, -15.14], [-1.243, 7.06, -15.118], [-3.828, 7.783, -13.899], [-8.904, 9.07, -13.819], [2.051, 3.813, -13.815], [-2.629, 2.502, -13.779], [-8.321, 6.606, -13.748], [-3.232, 4.992, -13.712], [-7.051, 11.14, -12.704], [-0.572, 4.349, -12.653], [1.243, 2.15, -12.631], [-1.054, 1.502, -12.559], [-5.788, 5.799, -12.535], [-5.119, 8.831, -12.444], [-2.556, 6.718, -12.435], [-4.113, 3.413, -12.282], [-7.454, 8.179, -12.275], [-7.792, 9.77, -10.432], [-0.008, 2.464, -10.464], [-0.008, 5.819, -10.361], [-3.782, 6.579, -10.258], [-4.011, 9.049, -10.246], [-5.866, 5.869, -9.13], [1.975, 1.951, -9.108], [-1.951, 1.995, -9.039], [-5.918, 9.737, -8.954], [-1.911, 5.919, -8.92], [-9.816, 7.845, -7.664], [2.0, 3.914, -7.673], [-5.929, 7.782, -7.612], [-5.819, 3.971, -7.606], [-1.955, 3.922, -7.604], [0.007, -0.002, -6.246], [-3.918, 7.839, -6.261], [-7.877, 7.833, -6.234], [0.032, 3.923, -6.258], [-3.894, 3.933, -6.206], [0.0, 1.96, -4.852], [-7.841, 5.881, -4.852], [-7.841, 9.802, -4.852], [0.0, 5.881, -4.852], [-3.921, 5.881, -4.852], [-5.881, 9.802, -3.465], [-1.96, 5.881, -3.465], [-5.881, 5.881, -3.465], [1.96, 1.96, -3.465], [-1.96, 1.96, -3.465], [-9.802, 7.841, -2.079], [-5.881, 3.921, -2.079], [-5.881, 7.841, -2.079], [1.96, 3.921, -2.079], [-1.96, 3.921, -2.079], [-3.921, 7.841, -0.693], [0.0, 3.921, -0.693], [-3.921, 3.921, -0.693], [-7.841, 7.841, -0.693], [0.0, 0.0, -0.693], [-7.841, 5.881, 0.693], [0.0, 5.881, 0.693], [-3.921, 5.881, 0.693], [-7.841, 9.802, 0.693], [0.0, 1.96, 0.693], [-1.96, 5.881, 2.079], [1.96, 1.96, 2.079], [-1.96, 1.96, 2.079], [-5.881, 5.881, 2.079], [-5.881, 9.802, 2.079], [-5.881, 3.921, 3.465], [1.96, 3.921, 3.465], [-1.96, 3.921, 3.465], [-5.881, 7.841, 3.465], [-9.802, 7.841, 3.465], [0.0, 3.921, 4.852], [-7.841, 7.841, 4.852], [0.0, 0.0, 4.852], [-3.921, 3.921, 4.852], [-3.921, 7.841, 4.852], [-0.008, 5.889, 6.268], [-7.803, 9.798, 6.226], [-0.037, 1.97, 6.222], [-3.926, 5.877, 6.243], [-7.84, 5.867, 6.247], [-9.804, 9.801, 7.517], [-5.882, 5.817, 7.64], [-5.858, 9.778, 7.664], [-1.966, 2.004, 7.674], [-1.988, 5.909, 7.659], [1.972, 3.869, 8.917], [-9.782, 7.909, 8.948], [-5.875, 7.748, 9.016], [-2.0, 4.004, 9.091], [-1.97, 7.82, 9.135], [-7.838, 11.737, 10.294], [0.064, 4.006, 10.336], [-7.847, 7.874, 10.382], [-3.973, 7.802, 10.515], [-3.947, 3.915, 10.597], [-0.288, 1.996, 11.534], [-8.583, 5.922, 11.619], [-7.211, 9.856, 11.674], [0.542, 5.836, 11.864], [-4.121, 5.872, 12.098], [-10.123, 9.384, 12.861], [-5.781, 6.429, 13.917], [-0.575, 5.28, 13.954], [-8.102, 5.842, 13.971], [-2.863, 4.636, 13.994], [-11.078, 7.613, 14.089], [2.262, 3.382, 14.151], [-1.215, 2.21, 14.173], [-2.437, 7.454, 14.265], [-7.66, 8.75, 14.239], [-5.034, 8.091, 15.273], [1.439, 1.571, 15.304], [-3.732, 3.014, 15.342], [-9.546, 6.742, 15.444], [-4.394, 5.515, 15.478], [0.733, 4.3, 15.463], [-6.989, 6.157, 16.761], [-0.006, 2.574, 16.742], [-1.776, 4.906, 16.76], [-8.816, 8.466, 16.741], [-2.267, 1.972, 16.762], [-3.565, 7.175, 16.761], [3.445, 3.541, 16.785], [-6.542, 9.066, 16.753], [-5.242, 3.882, 16.782], [-4.392, 5.534, 18.084], [-9.63, 6.804, 18.06], [0.838, 4.225, 18.065], [-5.056, 8.125, 18.108], [1.473, 1.599, 18.101], [-3.745, 2.923, 18.122], [-7.678, 8.77, 19.415], [-1.117, 2.265, 19.413], [-2.442, 7.485, 19.421], [-5.912, 6.5, 19.416], [-11.123, 7.804, 19.407], [-0.663, 5.197, 19.413], [-8.129, 5.843, 19.412], [2.327, 3.225, 19.412], [-2.883, 4.55, 19.416], [-5.063, 8.133, 20.726], [1.482, 1.594, 20.748], [-3.732, 2.913, 20.721], [-9.638, 6.814, 20.755], [0.844, 4.223, 20.754], [-4.401, 5.524, 20.738], [3.446, 3.558, 22.074], [-1.776, 4.88, 22.052], [-7.026, 6.16, 22.064], [-6.573, 9.097, 22.074], [-0.002, 2.594, 22.078], [-5.246, 3.887, 22.057], [-8.794, 8.443, 22.082], [-2.22, 1.942, 22.064], [-3.561, 7.153, 22.065], [-9.646, 6.804, 23.377], [0.85, 4.236, 23.37], [-4.41, 5.519, 23.362], [1.484, 1.6, 23.434], [-3.724, 2.932, 23.389], [-5.082, 8.103, 23.41]]}}, {"contact_face": "(001)", "contact_strains_percent": [4.5, 4.5], "area_angstrom2": 61.5, "formula": "Ge32Ni24Si60Zr16", "electron_barrier_eV": 0.61, "hole_barrier_eV": 0.43, "interface_energy_J_per_m2": 1.15, "rough_electron_barriers_at_the_semiconductors_upper_and_lower_faces_from_the_field_in_its_middle_eV": [0.45, 0.77], "k_mesh": [4, 4, 1], "largest_force_eV_per_angstrom": 0.051, "relaxation_settled": true, "thickest_mixed_layer_angstrom": 0.0, "contact_atoms": 68, "contact_atoms_over_3.6_angstrom_from_the_semiconductors": 52, "structure_from_the_learned_potential": {"lattice_angstrom": [[7.841, 0.0, 0.0], [0.0, 7.841, 0.0], [2.441, 2.741, 38.309]], "species": ["Ni", "Ni", "Ni", "Ni", "Ni", "Ni", "Ni", "Ni", "Si", "Si", "Si", "Si", "Zr", "Zr", "Zr", "Zr", "Ge", "Ge", "Ge", "Ge", "Si", "Si", "Si", "Si", "Ge", "Ge", "Ge", "Ge", "Si", "Si", "Si", "Si", "Ge", "Ge", "Ge", "Ge", "Si", "Si", "Si", "Si", "Ge", "Ge", "Ge", "Ge", "Si", "Si", "Si", "Si", "Ge", "Ge", "Ge", "Ge", "Si", "Si", "Si", "Si", "Ge", "Ge", "Ge", "Ge", "Si", "Si", "Si", "Si", "Ge", "Ge", "Ge", "Ge", "Si", "Si", "Si", "Si", "Ge", "Ge", "Ge", "Ge", "Si", "Si", "Si", "Si", "Si", "Si", "Si", "Si", "Zr", "Zr", "Zr", "Zr", "Si", "Si", "Si", "Si", "Ni", "Ni", "Ni", "Ni", "Ni", "Ni", "Ni", "Ni", "Si", "Si", "Si", "Si", "Zr", "Zr", "Zr", "Zr", "Si", "Si", "Si", "Si", "Ni", "Ni", "Ni", "Ni", "Ni", "Ni", "Ni", "Ni", "Si", "Si", "Si", "Si", "Zr", "Zr", "Zr", "Zr", "Si", "Si", "Si", "Si"], "cartesian_positions_angstrom": [[7.833, 3.141, -13.899], [3.913, 3.141, -13.899], [3.913, 7.062, -13.899], [7.833, 7.061, -13.899], [5.875, 5.093, -13.881], [1.955, 1.173, -13.881], [1.955, 5.093, -13.881], [5.875, 1.173, -13.881], [7.836, 1.18, -12.755], [3.915, 1.18, -12.755], [7.835, 5.101, -12.755], [3.915, 5.101, -12.755], [5.876, 3.061, -11.753], [1.955, 6.982, -11.753], [5.876, 6.982, -11.753], [1.955, 3.061, -11.753], [3.92, 1.093, -10.36], [7.841, 5.014, -10.36], [7.841, 1.093, -10.36], [3.92, 5.014, -10.36], [5.88, 1.933, -9.121], [1.96, 1.933, -9.121], [5.88, 5.854, -9.121], [1.96, 5.854, -9.121], [1.962, -0.01, -7.638], [5.882, 3.911, -7.638], [5.882, -0.01, -7.638], [1.962, 3.911, -7.638], [3.922, 3.918, -6.25], [3.921, -0.003, -6.25], [0.001, 3.918, -6.25], [0.001, -0.003, -6.25], [3.921, 5.881, -4.852], [3.921, 1.96, -4.852], [0.0, 5.881, -4.852], [0.0, 1.96, -4.852], [5.881, 1.96, -3.465], [5.881, 5.881, -3.465], [1.96, 1.96, -3.465], [1.96, 5.881, -3.465], [5.881, 3.921, -2.079], [5.881, 0.0, -2.079], [1.96, 3.921, -2.079], [1.96, 0.0, -2.079], [0.0, 0.0, -0.693], [0.0, 3.921, -0.693], [3.921, 0.0, -0.693], [3.921, 3.921, -0.693], [0.0, 1.96, 0.693], [0.0, 5.881, 0.693], [3.921, 1.96, 0.693], [3.921, 5.881, 0.693], [1.96, 5.881, 2.079], [1.96, 1.96, 2.079], [5.881, 5.881, 2.079], [5.881, 1.96, 2.079], [1.96, 0.0, 3.465], [1.96, 3.921, 3.465], [5.881, 0.0, 3.465], [5.881, 3.921, 3.465], [3.921, 3.921, 4.852], [3.921, 0.0, 4.852], [7.841, 3.921, 4.852], [7.841, 0.0, 4.852], [3.914, 5.88, 6.243], [3.914, 1.959, 6.243], [7.834, 5.88, 6.244], [7.834, 1.959, 6.243], [5.874, 5.876, 7.637], [1.954, 1.956, 7.637], [5.874, 1.956, 7.637], [1.954, 5.876, 7.637], [5.9, 3.915, 9.022], [1.98, 7.836, 9.022], [1.98, 3.915, 9.022], [5.9, 7.836, 9.022], [3.948, 7.833, 10.483], [0.028, 3.913, 10.482], [3.948, 3.913, 10.482], [0.028, 7.834, 10.482], [0.457, 5.873, 11.757], [4.377, 1.952, 11.757], [4.377, 5.873, 11.757], [0.457, 1.952, 11.757], [6.405, 3.914, 13.074], [2.484, 3.914, 13.074], [2.484, 7.834, 13.074], [6.405, 7.834, 13.074], [4.402, 5.872, 14.082], [0.481, 1.952, 14.082], [4.402, 1.952, 14.082], [0.481, 5.872, 14.082], [2.438, 1.953, 15.227], [2.438, 5.874, 15.227], [6.359, 1.953, 15.227], [6.359, 5.874, 15.227], [4.394, 3.912, 15.207], [4.394, 7.833, 15.207], [0.473, 3.912, 15.207], [0.473, 7.833, 15.207], [2.432, 3.914, 16.36], [2.432, 7.834, 16.36], [6.352, 3.914, 16.36], [6.352, 7.834, 16.36], [0.474, 5.874, 17.522], [0.474, 1.953, 17.522], [4.395, 5.874, 17.522], [4.395, 1.953, 17.522], [2.434, 3.912, 18.69], [2.434, 7.832, 18.69], [6.354, 3.912, 18.69], [6.354, 7.832, 18.69], [0.474, 3.913, 19.817], [0.474, 7.834, 19.817], [4.394, 3.913, 19.817], [4.394, 7.834, 19.817], [2.435, 5.872, 19.818], [2.435, 1.952, 19.818], [6.356, 5.872, 19.818], [6.356, 1.952, 19.818], [0.474, 5.874, 20.944], [0.474, 1.953, 20.944], [4.395, 5.874, 20.944], [4.395, 1.953, 20.944], [6.355, 7.834, 22.111], [6.355, 3.913, 22.111], [2.434, 7.834, 22.111], [2.434, 3.913, 22.111], [0.473, 5.875, 23.274], [0.473, 1.954, 23.274], [4.393, 5.875, 23.274], [4.393, 1.954, 23.274]]}, "structure_relaxed_in_r2scan": {"lattice_angstrom": [[7.841, 0.0, 0.0], [0.0, 7.841, 0.0], [2.439, 2.778, 38.421]], "species": ["Ni", "Ni", "Ni", "Ni", "Ni", "Ni", "Ni", "Ni", "Si", "Si", "Si", "Si", "Zr", "Zr", "Zr", "Zr", "Ge", "Ge", "Ge", "Ge", "Si", "Si", "Si", "Si", "Ge", "Ge", "Ge", "Ge", "Si", "Si", "Si", "Si", "Ge", "Ge", "Ge", "Ge", "Si", "Si", "Si", "Si", "Ge", "Ge", "Ge", "Ge", "Si", "Si", "Si", "Si", "Ge", "Ge", "Ge", "Ge", "Si", "Si", "Si", "Si", "Ge", "Ge", "Ge", "Ge", "Si", "Si", "Si", "Si", "Ge", "Ge", "Ge", "Ge", "Si", "Si", "Si", "Si", "Ge", "Ge", "Ge", "Ge", "Si", "Si", "Si", "Si", "Si", "Si", "Si", "Si", "Zr", "Zr", "Zr", "Zr", "Si", "Si", "Si", "Si", "Ni", "Ni", "Ni", "Ni", "Ni", "Ni", "Ni", "Ni", "Si", "Si", "Si", "Si", "Zr", "Zr", "Zr", "Zr", "Si", "Si", "Si", "Si", "Ni", "Ni", "Ni", "Ni", "Ni", "Ni", "Ni", "Ni", "Si", "Si", "Si", "Si", "Zr", "Zr", "Zr", "Zr", "Si", "Si", "Si", "Si"], "cartesian_positions_angstrom": [[7.832, 3.114, -13.959], [3.911, 3.114, -13.959], [3.911, 7.034, -13.959], [7.832, 7.034, -13.959], [5.877, 5.06, -13.936], [1.956, 1.14, -13.936], [1.956, 5.06, -13.936], [5.877, 1.14, -13.936], [7.837, 1.148, -12.78], [3.916, 1.148, -12.78], [7.837, 5.069, -12.78], [3.916, 5.069, -12.78], [5.876, 3.009, -11.789], [1.955, 6.929, -11.789], [5.876, 6.929, -11.789], [1.955, 3.009, -11.789], [3.919, 1.064, -10.384], [7.839, 4.985, -10.384], [7.839, 1.064, -10.384], [3.919, 4.984, -10.384], [5.88, 1.944, -9.112], [1.959, 1.944, -9.112], [5.88, 5.864, -9.112], [1.959, 5.864, -9.112], [1.96, -0.008, -7.628], [5.881, 3.913, -7.628], [5.881, -0.008, -7.628], [1.96, 3.913, -7.628], [3.921, 3.926, -6.234], [3.921, 0.005, -6.234], [-0.0, 3.926, -6.234], [-0.0, 0.005, -6.234], [3.921, 5.881, -4.852], [3.921, 1.96, -4.852], [0.0, 5.881, -4.852], [0.0, 1.96, -4.852], [5.881, 1.96, -3.465], [5.881, 5.881, -3.465], [1.96, 1.96, -3.465], [1.96, 5.881, -3.465], [5.881, 3.921, -2.079], [5.881, 0.0, -2.079], [1.96, 3.921, -2.079], [1.96, 0.0, -2.079], [0.0, 0.0, -0.693], [0.0, 3.921, -0.693], [3.921, 0.0, -0.693], [3.921, 3.921, -0.693], [0.0, 1.96, 0.693], [0.0, 5.881, 0.693], [3.921, 1.96, 0.693], [3.921, 5.881, 0.693], [1.96, 5.881, 2.079], [1.96, 1.96, 2.079], [5.881, 5.881, 2.079], [5.881, 1.96, 2.079], [1.96, 0.0, 3.465], [1.96, 3.921, 3.465], [5.881, 0.0, 3.465], [5.881, 3.921, 3.465], [3.921, 3.921, 4.852], [3.921, 0.0, 4.852], [7.841, 3.921, 4.852], [7.841, 0.0, 4.852], [3.936, 5.88, 6.233], [3.936, 1.959, 6.233], [7.857, 5.88, 6.233], [7.857, 1.959, 6.233], [5.9, 5.876, 7.616], [1.979, 1.955, 7.616], [5.9, 1.955, 7.616], [1.979, 5.876, 7.616], [5.925, 3.914, 9.006], [2.004, 7.835, 9.006], [2.004, 3.914, 9.006], [5.925, 7.835, 9.006], [3.978, 7.835, 10.45], [0.058, 3.914, 10.45], [3.978, 3.914, 10.45], [0.058, 7.835, 10.45], [0.423, 5.872, 11.762], [4.344, 1.952, 11.762], [4.344, 5.872, 11.762], [0.423, 1.952, 11.762], [6.386, 3.913, 13.089], [2.466, 3.913, 13.089], [2.466, 7.833, 13.089], [6.386, 7.833, 13.089], [4.386, 5.872, 14.083], [0.465, 1.952, 14.083], [4.386, 1.952, 14.083], [0.465, 5.872, 14.083], [2.427, 1.955, 15.24], [2.427, 5.875, 15.24], [6.348, 1.955, 15.24], [6.348, 5.875, 15.24], [4.379, 3.911, 15.226], [4.379, 7.832, 15.226], [0.458, 3.911, 15.226], [0.458, 7.832, 15.226], [2.422, 3.914, 16.372], [2.422, 7.835, 16.372], [6.342, 3.914, 16.372], [6.342, 7.835, 16.372], [0.458, 5.879, 17.571], [0.458, 1.959, 17.571], [4.379, 5.879, 17.571], [4.379, 1.959, 17.571], [2.423, 3.914, 18.704], [2.423, 7.834, 18.704], [6.344, 3.914, 18.704], [6.344, 7.834, 18.704], [0.464, 3.922, 19.851], [0.464, 7.843, 19.851], [4.384, 3.922, 19.851], [4.384, 7.843, 19.851], [2.428, 5.875, 19.85], [2.428, 1.954, 19.85], [6.348, 5.875, 19.85], [6.348, 1.954, 19.85], [0.468, 5.883, 20.995], [0.468, 1.962, 20.995], [4.389, 5.883, 20.995], [4.389, 1.962, 20.995], [6.35, 7.849, 22.132], [6.349, 3.928, 22.132], [2.429, 7.849, 22.132], [2.429, 3.928, 22.132], [0.469, 5.878, 23.332], [0.469, 1.957, 23.332], [4.39, 5.878, 23.332], [4.39, 1.957, 23.332]]}}], "notes_on_the_results": {"notes": ["the search could add or remove atoms at the chemical potentials given, as if from a reservoir, and the interface energy includes what that gained; had the two crystals been their only source, with pure elements left over, the same cells would give 1.84 J/m², or less if those elements reacted in turn"]}, "run_times": ["structure search with the learned potential PET-MAD, 5 runs (128 to 179 atoms): 672 to 973 s each on 16 vCPUs (AMD EPYC).", "r²SCAN relaxation in our DFT code, 3 runs (128 to 170 atoms): 171 to 362 s each on 16 vCPUs (AMD EPYC, Intel Xeon).", "r²SCAN single point in our DFT code (128 atoms): 795 s on 16 vCPUs (AMD EPYC).", "r²SCAN single point in our DFT code, 2 runs (132 to 170 atoms): 149 to 347 s each on 16 vCPUs (AMD EPYC)."]}